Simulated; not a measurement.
{"formula": "NbW2", "space_group": "P-3m1", "property": "electric field gradients and quadrupole couplings", "method": {"name": "r²SCAN", "program": "dft", "known_error": "In our tests on 74 crystals, 83 quadrupole couplings of various elements lay typically 10% from the measured ones, and within 25% four times in five, though small ones can be far off."}, "notes": ["The gradients are for atoms at rest. Vzz is the tensor's principal value of largest size. A coupling is the size of eQVzz/h, for the isotope's tabulated quadrupole moment Q (Stone, IAEA, INDC(NDS)-0833, 2021).", "Spin–orbit coupling is left out, which can move the gradients at and beside W. In our tests it moved some heavy elements' by next to nothing, and Bi's in Bi₂Se₃ by over half.", "We haven't compared a gradient at W with measurement, so the known error doesn't cover it."], "caution": "Some of these results are doubtful; see the notes after them.", "values": {"sites": {"Nb": {"Vzz_1e21_V_per_m2": 2.77, "asymmetry": 0.0, "Vzz_axis": "along c (towards a neighbouring Nb)", "isotope": "93Nb", "quadrupole_coupling_size_MHz": 21.5, "highest_NQR_line_MHz": 3.58}, "W": {"Vzz_1e21_V_per_m2": -2.76, "asymmetry": 0.0}}}, "structure": {"cell": {"a": 4.533, "c": 2.774}, "sites": [["Nb", "1a", 0, 0, 0], ["W", "2d", "1/3", "2/3", 0.3366]], "relaxed_in": "r²SCAN", "starting_structure": "a calculated one from the Alexandria database"}, "ground_state": {"method": "r²SCAN", "program": "dft", "energy_above_hull_meV_per_atom": 4, "magnetic_order": "none"}, "notes_on_the_results": {"notes": ["By Löwdin's projections, Nb's d orbitals hold 4.40 electrons, and dxy + dx²−y² − (dxz + dyz)/2 − dz² is −0.03, with z along the axis of Vzz. These counts move charge from anions to cations, so they compare only between sites with like neighbours, and to about 0.03 electron. A positive imbalance makes Vzz more positive, but uneven p orbitals, which aren't counted, often outweigh it.", "At W, a coarser mesh of k-points may change the gradient by up to a quarter, or by 0.04 × 10²¹ V/m² where it is small."]}, "run_times": {"this_property": ["r²SCAN single point with electric field gradients (3 atoms, 25,000 k-points): 14 s on 16 vCPUs (AMD EPYC).", "r²SCAN single point with electric field gradients (3 atoms, 7,776 k-points): 18 s on 4 vCPUs (AMD EPYC).", "r²SCAN single point (3 atoms, 4,608 k-points): 15 s on 4 vCPUs (AMD EPYC).", "Together these used 5.9 vCPU-minutes."]}}